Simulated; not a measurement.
{"formula": "MoNi2Au", "space_group": "P4/mmm", "property": "relaxed structure and formation energy", "method": {"name": "r²SCAN", "program": "our DFT code", "known_error": "On alloys and other crystals with few anions or none in our tests, it missed measured formation enthalpies by 0.05 eV per atom and volumes by 1.5% on average. Its competing phases and elements may have used any of our builds. Put on one zero, their energies agreed within 0.13 meV per atom in nine of ten, but about one magnetic run in fifty ended in another state."}, "notes": ["A learned potential took the relaxation's first steps, and DFT finished it. No distortion of lower symmetry was looked for, except any that an order of spins or orbitals brings, so the crystal may be unstable against one.", "The values with spin–orbit coupling rest on a further run, with no atom moved. All the others leave it out. In our tests on six compounds, our DFT code and VASP differed by 0.01 eV per atom on average in the coupling's effect on the formation energy.", "The hull is built from a list of measured and predicted phases of these elements, in the same method. Most of those were relaxed by a learned potential and then loosely by DFT, which in a few left the potential's cell as it was.", "In our tests the cohesive energies of 22 transition metals missed by 0.4 eV per atom on average, and a compound carries its elements' errors in proportion.", "The states at the Fermi level are averaged over about 0.1 eV.", "The formation energy is relative to bcc Mo, ferromagnetic fcc Ni and fcc Au.", "Our list of phases has no other structure of this formula, so none was compared."], "values": {"formation_energy_eV_per_atom": 0.059, "energy_above_hull_meV_per_atom": 95, "cohesive_energy_eV_per_atom": 4.53, "band_gap_eV": 0.0, "states_at_fermi_level_per_eV_per_atom": 0.63, "unenhanced_sommerfeld_coefficient_mJ_per_K2_per_mol_of_atoms": 1.47, "density_g_per_cm3": 12.67, "volume_Å3_per_atom": 13.45, "magnetic_order": "none", "formation_energy_with_spin_orbit_eV_per_atom": 0.047, "band_gap_with_spin_orbit_eV": 0.0, "states_at_fermi_level_with_spin_orbit_per_eV_per_atom": 0.62, "dimensions_of_bonding": 3, "is_polar": false, "nearest_neighbours_Å": {"Mo–Ni": 2.59, "Au–Au": 2.69}, "neighbours": {"Mo": "8 Ni at 2.59 Å and 4 Mo at 2.69 Å [cuboctahedron]", "Ni": "4 Mo at 2.59 Å, 4 Ni at 2.69 Å and 4 Au at 2.72 Å [cuboctahedron]", "Au": "4 Au at 2.69 Å and 8 Ni at 2.72 Å [cuboctahedron]"}, "shortest_distances_of_other_pairs_Å": {"Mo–Au": 3.71}, "lowest_mixture_of_other_formulas": [{"formula": "MoNi3", "space_group": "Pmmn", "share_of_atoms": 0.667, "formation_energy_eV_per_atom": -0.054, "structure_is_from": "the Materials Project"}, {"formula": "Au", "share_of_atoms": 0.25}, {"formula": "Mo", "share_of_atoms": 0.083}], "energy_above_that_mixture_meV_per_atom": 95}, "structure": {"cell": {"a": 2.692, "c": 7.42}, "sites": [["Mo", "1a", 0, 0, 0], ["Ni", "2h", 0.5, 0.5, 0.2376], ["Au", "1b", 0, 0, 0.5]], "relaxed_in": "r²SCAN", "before_relaxation": {"source": "a calculated one from the Alexandria database", "space_group": "P4/mmm", "cell": {"a": 2.726, "c": 7.494}, "sites": [["Mo", "1a", 0, 0, 0], ["Ni", "2h", 0.5, 0.5, 0.2364], ["Au", "1b", 0, 0, 0.5]]}}, "notes_on_the_results": {"notes": ["No lower state came from starting with parallel or opposed spins."]}, "run_times": {"relaxation_and_ground_state": ["The learned potential PET-OMat, first guess at the structure, which DFT may not use (4 atoms): 15 s on 4 vCPUs (AMD EPYC).", "Our DFT code, r²SCAN single point, 12 runs: from 5 s (4 atoms, 588 k-points, light settings) to 23 s (8 atoms, 300 k-points, spin-polarised, light settings) on 4 vCPUs (Intel Xeon), summing to 2.6 min.", "Our DFT code, r²SCAN relaxation (4 atoms, 726 k-points, 6 steps): 14 s on 4 vCPUs (Intel Xeon).", "Our DFT code, r²SCAN relaxation (4 atoms, 3,888 k-points, 4 steps): 6 s on 16 vCPUs (AMD EPYC).", "Our DFT code, r²SCAN single point with band energies (4 atoms, 800 k-points, bands at 355 k-points): 11 s on 4 vCPUs (Intel Xeon).", "Our DFT code, r²SCAN single point with density of states (4 atoms, 3,200 k-points): 19 s on 4 vCPUs (Intel Xeon).", "Our DFT code, r²SCAN+SOC single point with density of states (4 atoms, 3,200 k-points): 27 s on 16 vCPUs (Intel Xeon).", "Together these used 23 vCPU-minutes."]}}